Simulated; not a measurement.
{"formula": "Zn2P2S6", "space_group": "C2/m", "property": "relaxed structure and ground state", "method": {"name": "revPBE", "program": "dft", "in_general": "The crystal is relaxed with density functional theory in a plane-wave PAW code, using revPBE, a GGA functional, with spin. DFT starts from a learned potential's guess (PET-MAD or PET-OMat) where that lies near the starting structure, and from the starting structure too where the guess goes far. A few collinear magnetic orders are tried wherever a moment survives, and the relaxation keeps the starting symmetry unless such an order lowers it. All this is at 0 K, for perfectly ordered crystals, without zero-point energy, spin–orbit coupling, a Hubbard U or long-range dispersion forces."}, "notes": ["Its formula, as written here, counts as 2 formula units."], "caution": "Some of these results are doubtful; see the notes after them.", "values": {"volume_Å3_per_atom": 28.84, "density_g_per_cm3": 2.22, "formation_energy_eV_per_atom": -0.375, "band_gap_eV": 2.03, "least_direct_gap_eV": 2.46, "magnetic_order": "none"}, "structure": {"cell": {"a": 6.073, "b": 10.52, "c": 9.47, "beta": 107.57}, "sites": [["Zn", "4g", 0, 0.1667, 0], ["P", "4i", 0.4421, 0, 0.8771], ["S", "4i", 0.2576, 0, 0.1801], ["S", "8j", 0.2484, 0.3364, 0.18]], "relaxed_in": "revPBE", "starting_structure": "a calculated one from the Materials Project", "before_relaxation": {"space_group": "C2/m", "cell": {"a": 6.011, "b": 10.41, "c": 7.493, "beta": 105.37}, "sites": [["Zn", "4g", 0, 0.167, 0], ["P", "4i", 0.4493, 0, 0.847], ["S", "4i", 0.245, 0, 0.2236], ["S", "8j", 0.2384, 0.3355, 0.2238]]}}, "notes_on_the_results": {"notes": ["Relaxed Zn₂P₂S₆ (its formula unit is taken as ZnPS₃): space group C2/m, 10 atoms in the primitive cell, 28.84 Å³ per atom, 2.22 g/cm³", "Neighbours: Zn has 6 S at 2.61 Å [ZnS₆ octahedron, angles 85 to 96°]. P has 3 S at 2.05 Å and 1 P at 2.22 Å. S1 has 1 P at 2.05 Å and 2 Zn at 2.61 Å. S2 has 1 P at 2.05 Å and 2 Zn at 2.61 Å. The shortest Zn–Zn distance is 3.51 Å.", "The strongest bonds, judged by their lengths, form layers, and the shortest contact between those is S–S at 5.88 Å.", "DFT ends in this structure from a learned potential's guess, which lay near the starting structure.", "Formation energy: −0.375 eV per atom, from hcp Zn (space group P6_3/mmc), black P (space group Cmce; measured enthalpies usually start from red P or else from white P, which lies higher) and orthorhombic S₈ (space group Fddd).", "Magnetism: no moments survive from a start with parallel spins.", "Band gap (revPBE): 2.03 eV, indirect, from a point near k = (0.33, 1, −0.25) to Γ. The least direct gap is 2.46 eV, at Γ. Here k is in the reciprocal axes of the conventional cell."], "on_the_method": {"caveats": ["Its layers, chains or molecules are all but unbound in this functional, so its volume probably depends on where the relaxation stopped."]}}, "run_times": {"this_calculation": ["revPBE single point (10 atoms, 48 k-points, spin-polarised): 7 s on 4 vCPUs (AMD EPYC).", "revPBE relaxation, 2 runs (10 atoms): 6 s (40 k-points, 2 steps) and 46 s (48 k-points, 23 steps) on 4 vCPUs.", "revPBE relaxation (10 atoms, 144 k-points, 2 steps): 8 s on 16 vCPUs (AMD EPYC).", "revPBE single point with band energies, 2 runs (10 atoms, 40 k-points): 5 s (bands at 17 k-points) and 7 s (bands at 65 k-points) on 4 vCPUs (AMD EPYC).", "Together these used 6.9 vCPU-minutes."]}}